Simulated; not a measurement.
{"formula": "TiVO4", "space_group": "Pmn2_1", "property": "electronic permittivity and Born charges", "method": {"name": "HSE06 perturbation theory, with the ions held, on the structure from r²SCAN+U (U = 1.4 eV on Ti and 1 eV on V), in its magnetic order", "program": "dft", "known_error": "In our tests of HSE06 on 15 magnetic insulators, beside four in which it gave no value or didn't finish, the electronic permittivity was typically 6% from the measured one, and no crystal's mean error was much over 10%, except in two compounds of Eu, whose values were 20 and 51% too high."}, "notes": ["The indices and the reflectance, at normal incidence, hold well below the gap and above the vibrations, and the polarisability is by Clausius and Mossotti's relation. A single permittivity is a mean over directions, and the single index and the reflectance follow from the mean electronic permittivity. The principal indices are listed lowest first, and the birefringence is their spread.", "Tensors have x along a and y in the plane of a and b, and a Born tensor is that of the atom at its site's listed position, with a row for each direction of the field. An element's sites are numbered in the structure's order.", "The structure's stability wasn't tested in HSE06.", "The remaining notes are on the crystal's structure and ground state.", "r²SCAN+U can choose the wrong magnetic order, or give one to a crystal that really has none.", "A U can give moments to a compound with one d electron that really has none, as it does the metal SrVO₃, and VO₂, whose ions really pair."], "caution": "Some of these results are doubtful; see the notes after them.", "values": {"electronic_permittivity": 5.39, "refractive_index": 2.32, "principal_refractive_indices": [2.254, 2.314, 2.397], "birefringence": 0.143, "reflectance_below_the_gap": 0.158, "electronic_polarisability_Å3_per_formula_unit": 9.61, "electronic_permittivity_tensor": [[5.36, 0, 0], [0, 5.74, 0], [0, 0, 5.08]], "born_charges_e": [{"site": "Ti", "mean": 5.83, "tensor": [[5.9, 0, 0], [0, 6.38, 0.34], [0, -0.17, 5.21]]}, {"site": "V", "mean": 5.23, "tensor": [[5.01, 0, 0], [0, 5.91, 0.13], [0, 1.24, 4.77]]}, {"site": "O1", "mean": -2.75, "tensor": [[-0.96, 0, 0], [0, -4.92, -0.51], [0, -1.0, -2.38]]}, {"site": "O2", "mean": -2.55, "tensor": [[-4.28, 0, 0], [0, -0.98, -0.02], [0, 0.14, -2.4]]}, {"site": "O3", "mean": -2.95, "tensor": [[-1.02, 0, 0], [0, -5.3, 0.24], [0, 0.19, -2.54]]}, {"site": "O4", "mean": -2.8, "tensor": [[-4.64, 0, 0], [0, -1.1, -0.07], [0, -0.23, -2.67]]}]}, "structure": {"cell": {"a": 3.829, "b": 3.695, "c": 9.579}, "sites": [["Ti", "2a", 0, 0.2391, 0], ["V", "2a", 0, 0.7019, 0.263], ["O", "2a", 0, 0.2452, 0.2231], ["O", "2a", 0, 0.2488, 0.8012], ["O", "2a", 0, 0.7435, 0.0525], ["O", "2a", 0, 0.7502, 0.4612]], "relaxed_in": "r²SCAN+U (U = 1.4 eV on Ti and 1 eV on V)", "starting_structure": "a calculated one from the Alexandria database"}, "ground_state": {"method": "r²SCAN+U", "program": "dft", "energy_above_hull_meV_per_atom": 28, "magnetic_order": "ferromagnetic", "kind_of_order_is_decided_in_this_method": false}, "notes_on_the_results": {"notes": ["Where the gap without exact exchange is narrow or closed, as it is here, HSE06's electronic permittivity can be far off.", "The remaining notes are on the crystal's structure and ground state.", "Another structure of this formula, one from Alexandria in space group C2/m, lies 23 meV per atom below the crystal.", "The magnetic order is undecided, since the lowest states are too close to rank with confidence.", "The gap depends on the order: in r²SCAN+U and on the same k-points, another state, with opposed spins and no net moment, has a gap that is 0.06 eV wider."]}, "run_times": {"this_property": ["HSE06 single point (12 atoms, 60 k-points, spin-polarised): 3.0 min on 16 vCPUs (AMD EPYC).", "HSE06 DFPT permittivity and Born charges with their ground state (12 atoms, 60 k-points, spin-polarised): 15 min on 32 vCPUs (AMD EPYC).", "Together these used 9.0 vCPU-hours."]}}